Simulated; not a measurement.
{"formula": "LaY2Ir2PtZn3", "space_group": "Amm2", "property": "Mössbauer parameters", "of": {"nucleus": "193Ir"}, "method": {"name": "r²SCAN", "program": "dft", "known_error": "These runs use's own PAW data, which differ from the ground state's."}, "notes": ["Spin–orbit coupling is left out, which can move the gradients at and beside Ir and Pt. In our tests it moved some heavy elements' by next to nothing, and Bi's in Bi₂Se₃ by over half."], "values": {"sites": {"Ir": {"isomer_shift_mm_per_s": 2.13, "quadrupole_splitting_mm_per_s": 3.63, "Vzz_1e21_V_per_m2": 22.6, "asymmetry": 0.49, "Vzz_axis": "along a"}}}, "structure": {"cell": {"a": 3.919, "b": 12.503, "c": 7.24}, "sites": [["La", "2a", 0, 0, 0], ["Y", "4d", 0, 0.205, 0.3786], ["Ir", "4e", 0.5, 0.1692, 0.0818], ["Pt", "2a", 0, 0, 0.5797], ["Zn", "2b", 0.5, 0, 0.3448], ["Zn", "4e", 0.5, 0.1282, 0.7026]], "relaxed_in": "r²SCAN", "starting_structure": "a calculated one from the Open Quantum Materials Database"}, "ground_state": {"method": "r²SCAN", "program": "dft", "energy_above_hull_meV_per_atom": 19, "magnetic_order": "none"}, "notes_on_the_results": {"notes": ["The parameters are for atoms at rest. Velocities are for the γ ray of 73 keV. The splitting has the sign of eQVzz, for the ground level's tabulated quadrupole moment Q of +751 mb (Stone, IAEA, INDC(NDS)-0833, 2021).", "By Löwdin's projections in the DFT code, Ir's d orbitals hold 8.32 electrons, and dxy + dx²−y² − (dxz + dyz)/2 − dz² is +0.01, with z along the axis of Vzz. These counts move charge from anions to cations, so they compare only between sites with like neighbours, and to about 0.03 electron. A positive imbalance makes Vzz more positive, but uneven p orbitals, which aren't counted, often outweigh it.", "The isomer shift is against Ir metal, from the density at the nucleus by a straight line that is fitted to the measured shifts of 7 sites. So few sites make the known error itself unsure, and five of them are complex ions, which we calculated in salts of our own choice."]}, "run_times": {"this_property": ["r²SCAN single point with electric field gradients (9 atoms, 2,304 k-points): 1.8 min on 16 vCPUs (Intel Xeon).", "r²SCAN single point with electric field gradients on a coarser k-mesh as a check (9 atoms, 1,092 k-points): 60 s on 4 vCPUs (Intel Xeon).", "r²SCAN single point (9 atoms, 528 k-points): 51 s on 4 vCPUs (AMD EPYC).", "Together these used 37 vCPU-minutes."]}}